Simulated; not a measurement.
{"formula": "NaCuZrSeS2", "space_group": "Cmcm", "property": "spin–orbit splittings at the band edges", "method": {"name": "r²SCAN with spin–orbit coupling", "program": "dft", "known_error": "In our tests on 11 semiconductors with no atom heavier than tellurium, r²SCAN's split-off energies were typically 5% under the measured ones (in Carrier and Wei, arXiv:cond-mat/0403409), while its gaps are usually too narrow, and its spin splittings have had only one test against measurement (Sakano et al., arXiv:1205.3005)."}, "notes": ["The bands, and so the gap, were made self-consistent with spin–orbit coupling, with no atom moved.", "The crystal has an inversion, which with time reversal keeps every level twofold, so no band's spins are split.", "Coordinates of k are in the reciprocal axes of the conventional cell.", "The remaining notes are on the crystal's structure and ground state.", "r²SCAN puts Cu's and Ag's filled d levels too high, so such a compound's gap is typically 0.6 to 1.1 eV too narrow, and can close."], "structure": {"cell": {"a": 3.736, "b": 13.276, "c": 10.016}, "sites": [["Na", "4c", 0, 0.2339, 0.25], ["Cu", "4c", 0, 0.5281, 0.25], ["Zr", "4a", 0, 0, 0], ["Se", "4c", 0, 0.9113, 0.25], ["S", "8f", 0, 0.3747, 0.5644]], "relaxed_in": "r²SCAN", "starting_structure": "a calculated one from the Open Quantum Materials Database"}, "values": {"r²SCAN_gap_without_the_coupling_eV": 0.57, "r²SCAN_gap_with_the_coupling_eV": 0.57, "valence_top_at": "zone-boundary point k = (0, 1, 0)", "conduction_bottom_at": "Γ", "valence_spin_splitting_meV": 0, "valence_spin_splitting_coefficient_α_eV_Å": 0, "conduction_spin_splitting_meV": 0, "conduction_spin_splitting_coefficient_α_eV_Å": 0}, "ground_state": {"method": "r²SCAN", "program": "dft", "energy_above_hull_meV_per_atom": 8, "magnetic_order": "none"}, "notes_on_the_results": {"notes": ["Without the coupling, neither edge is a threefold level that lies clear of the other bands, so no split-off energy is given."]}, "run_times": {"this_property": ["r²SCAN+SOC single point with band energies (12 atoms, 81 k-points, with a search for the band edges over many further k-points): 8 s on 16 vCPUs (AMD EPYC)."]}}